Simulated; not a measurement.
{"formula": "Rh7Ir3", "space_group": "C2/m", "property": "Bader charges", "method": {"name": "r²SCAN, with Bader's analysis of the density", "program": "our DFT code", "known_error": "In our tests on over 100 crystals, our DFT code's and VASP's mean charges of an element differed by 0.01 e in the median, and by about 0.3 e at most, in perchlorates, where our DFT code's match a calculation with all the electrons."}, "notes": ["A Bader charge is not an oxidation state: in a salt it's usually smaller, and in an alloy it also counts how the atoms share the space.", "Our own script averages the atoms' charges, and gives any maximum of the density on a bond between two like atoms of a non-metal or metalloid to those atoms.", "Electrons between the atoms, as in an electride, count as an atom's unless the density has a maximum there.", "The values leave out spin–orbit coupling."], "structure": {"cell": {"a": 13.745, "b": 3.811, "c": 5.392, "beta": 101.24}, "sites": [["Rh", "2a", 0, 0, 0], ["Rh", "4i", 0.1994, 0, 0.5995], ["Rh", "4i", 0.3995, 0, 0.1997], ["Rh", "4i", 0.4009, 0, 0.7009], ["Ir", "2c", 0, 0, 0.5], ["Ir", "4i", 0.2012, 0, 0.1003]], "relaxed_in": "r²SCAN", "starting_structure": "a calculated one from the Alexandria database"}, "values": {"mean_charges_e": {"Rh": 0.06, "Ir": -0.15}, "mean_basin_volumes_Å3": {"Rh": 13.3, "Ir": 15.1}}, "ground_state": {"method": "r²SCAN", "program": "our DFT code", "energy_above_hull_meV_per_atom": 9, "magnetic_order": "none"}, "run_times": {"this_property": ["Our DFT code, r²SCAN single point with Bader charges (10 atoms, 756 k-points): 51 s on 16 vCPUs (Intel Xeon)."]}}